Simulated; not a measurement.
{"formula": "Y2Rh3Ga9", "space_group": "Cmcm", "property": "electric field gradients and quadrupole couplings", "method": {"name": "r²SCAN", "program": "dft", "known_error": "In our tests on 74 crystals, 83 quadrupole couplings of various elements lay typically 10% from the measured ones, and within 25% four times in five, though small ones can be far off."}, "notes": ["The gradients are for atoms at rest. Vzz is the tensor's principal value of largest size. A coupling is the size of eQVzz/h, for the isotope's tabulated quadrupole moment Q (Stone, IAEA, INDC(NDS)-0833, 2021). A site's number counts its element's sites in the structure's order."], "caution": "Some of these results are doubtful; see the notes after them.", "structure": {"cell": {"a": 12.948, "b": 7.5, "c": 9.491}, "sites": [["Y", "8g", 0.1646, 0.1668, 0.25], ["Rh", "4a", 0, 0, 0], ["Rh", "8e", 0.3286, 0, 0], ["Ga", "4c", 0, 0.8719, 0.25], ["Ga", "8f", 0, 0.3352, 0.0657], ["Ga", "8g", 0.104, 0.5592, 0.25], ["Ga", "16h", 0.166, 0.1681, 0.5774]], "relaxed_in": "r²SCAN", "starting_structure": "a calculated one from the Materials Project"}, "values": {"sites": {"Y": {"Vzz_1e21_V_per_m2": 0.7, "asymmetry": 0.33}, "Rh1": {"Vzz_1e21_V_per_m2": 1.11, "asymmetry": 0.55}, "Rh2": {"Vzz_1e21_V_per_m2": 1.15, "asymmetry": 0.55}, "Ga1": {"Vzz_1e21_V_per_m2": 4.77, "asymmetry": 0.98, "isotope": "69Ga", "quadrupole_coupling_size_MHz": 19.7, "highest_NQR_line_MHz": 11.3}, "Ga2": {"Vzz_1e21_V_per_m2": 9.31, "asymmetry": 0.01, "Vzz_axis": "at 67° to its shortest bond (to Rh)", "isotope": "69Ga", "quadrupole_coupling_size_MHz": 38.5, "highest_NQR_line_MHz": 19.3}, "Ga3": {"Vzz_1e21_V_per_m2": 4.7, "asymmetry": 0.78, "Vzz_axis": "at 89° to its shortest bond (to Rh)", "isotope": "69Ga", "quadrupole_coupling_size_MHz": 19.4, "highest_NQR_line_MHz": 10.6}, "Ga4": {"Vzz_1e21_V_per_m2": 6.26, "asymmetry": 0.09, "Vzz_axis": "at 62° to its shortest bond (to Rh)", "isotope": "69Ga", "quadrupole_coupling_size_MHz": 25.9, "highest_NQR_line_MHz": 13.0}}}, "ground_state": {"method": "r²SCAN", "program": "dft", "energy_above_hull_meV_per_atom": 0, "magnetic_order": "none"}, "notes_on_the_results": {"notes": ["By Löwdin's projections, Ga1's p orbital along the axis of Vzz holds 0.66 electrons, and the two across it 0.75 each on average; Ga2's p orbital along the axis of Vzz holds 0.57 electrons, and the two across it 0.77 each on average; Ga4's p orbital along the axis of Vzz holds 0.66 electrons, and the two across it 0.77 each on average. These counts move charge from anions to cations, so they compare only between sites with like neighbours, and to about 0.03 electron. In our tests such counts followed large changes of a gradient, but not always those of about 10%.", "At Y, Rh1 and Rh2, a coarser mesh of k-points may change the gradient by up to a quarter, or by 0.04 × 10²¹ V/m² where it is small.", "Where the asymmetry is near 1, Vzz's sign and axis say little."]}, "run_times": {"this_property": ["r²SCAN single point with electric field gradients, 2 runs (28 atoms): 21 s (240 k-points) and 49 s (144 k-points) on 16 vCPUs.", "r²SCAN single point (28 atoms, 192 k-points): 61 s on 16 vCPUs (Intel Xeon).", "Together these used 35 vCPU-minutes."]}}